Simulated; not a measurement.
{"formula": "Sr3Pd2Ge4", "space_group": "C2/m", "property": "orbital make-up of the electronic states", "method": {"name": "r²SCAN, with Löwdin's projections of the states", "program": "our DFT code", "known_error": "In our tests on 61 crystals, our DFT code and VASP agreed within 0.05 eV on a centre and 1 point on a share nine times in ten, but another choice of orbitals often changes a share by 10 to 60% of itself, and typically moves a centre by 0.1 eV, or by 0.3 for an early metal's d and 0.7 for a metal's p."}, "notes": ["Our DFT code projects the states on free atoms' orbitals, made orthogonal by Löwdin's method, and our own script averages over energy, so counts and shares are approximate.", "A shell's centre is the mean energy of the middle 80% of its filled states, over all its element's atoms, and its marks are the means around their 10% and 90% points. Its count includes its share of the bonds, so a formally empty shell has one too.", "Energies are from the Fermi level, and states are counted down to −12 eV, or −17 for Ge 4s and Ge 4p. A shell may have gaps between its marks, so its centre is a mean and needn't be a level. Weight in a distant band can pull a mark far out, and the centre too.", "Densities of states are of both spins, and are converged to about 5%, except beside narrow peaks and in dips. Those at the Fermi level are averaged over about 0.1 eV, so beside a steep edge they take in its tail.", "The rest of the states lies in shells that aren't named, such as most elements' outer s, or in no orbital, as between the atoms. Most metals' empty p shells aren't projected on, so their neighbours' counts and shares take in part of that weight.", "The empty d shell of Sr is projected on for the shares, and not for the counts.", "The d shell of Sr is wide enough to take in part of the neighbours' states, so its weight at the Fermi level can be too high."], "structure": {"cell": {"a": 12.093, "b": 4.137, "c": 8.94, "beta": 97.69}, "sites": [["Sr", "2a", 0, 0, 0], ["Sr", "4i", 0.3306, 0, 0.3343], ["Pd", "4i", 0.3913, 0, 0.7221], ["Ge", "4i", 0.0524, 0, 0.389], ["Ge", "4i", 0.2813, 0, 0.9372]], "relaxed_in": "r²SCAN", "starting_structure": "a calculated one from the Alexandria database"}, "values": {"filled_shells": {"Pd 4d": {"electrons_per_atom": 9.4, "centre_eV": -3.26, "lower_mark_eV": -4.3, "upper_mark_eV": -2.0}, "Ge 4s": {"electrons_per_atom": 1.5, "centre_eV": -8.53, "lower_mark_eV": -10.5, "upper_mark_eV": -3.7}, "Ge 4p": {"electrons_per_atom": 3.3, "centre_eV": -2.49, "lower_mark_eV": -5.7, "upper_mark_eV": -0.5}}, "states_at_the_fermi_level_per_eV_per_atom": 0.39, "mean_states_per_eV_per_atom_in_ranges_from_the_fermi_level": {"−1.5 to 0 eV": 0.52, "−0.3 to 0 eV": 0.38, "0 to 0.3 eV": 0.41, "0 to 1.5 eV": 0.36}, "shares_at_the_fermi_level_percent": {"Ge 4p": 48, "Sr 4d": 28, "Pd 4d": 14, "Ge 4s": 3, "the rest": 7}, "states_at_the_fermi_level_per_eV_per_atom_of_its_element": {"Sr 4d": 0.32, "Pd 4d": 0.24, "Ge 4s": 0.03, "Ge 4p": 0.42}}, "ground_state": {"method": "r²SCAN", "program": "our DFT code", "energy_above_hull_meV_per_atom": 16, "magnetic_order": "none"}, "notes_on_the_results": {"notes": ["Within 1.5 eV of the Fermi level the density of states, per eV and atom and averaged over about 0.1 eV, is highest (0.63) at −1.35 eV. Within 1.5 eV of the Fermi level it is lowest (0.25) at +1.00 eV."]}, "run_times": {"this_property": ["Our DFT code, r²SCAN single point with density of states, 2 runs (9 atoms, 324 k-points, 2,312-point k-mesh for the density of states): 50 to 55 s each on 16 vCPUs (AMD EPYC).", "Of these, the runs added for the analysis of the shells (methods run: r²SCAN) used 13 vCPU-minutes.", "Of these, the runs added for the analysis of the Fermi level (methods run: r²SCAN) used 15 vCPU-minutes.", "A calculation may also rest on runs that weren't added for it."]}}